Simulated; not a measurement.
{"formula": "Li2CeFeH8", "space_group": "P2/m", "property": "optical response and colour of a metal", "method": {"name": "r²SCAN", "program": "dft", "known_error": "In our tests on 21 metals, its reflectance near 633 nm missed the measured one by 4 percentage points in the median, but by 19 to 28 in copper, TiN and AuAl₂, and in an earlier test by 38 in VN."}, "notes": ["The spectrum is that of independent particles, without local fields or spin–orbit coupling. The free electrons' damping isn't calculated, but taken as 0.1 eV. The transitions between bands are smeared by 0.1 eV, and their lifetimes, which would smooth peaks and dips, are left out.", "A reflectance is a flat surface's at normal incidence, and the colour is that of its mirror reflection in daylight. They and ε are means over polarisations. The film is free-standing and has that mean ε, and the sunlight is AM1.5G. The sphere is far smaller than the wavelength, and a value for a range is a mean over photon energy.", "These are the figures of the magnetic order that is given, and can change much with that order. The plasma energy and colour can be far off if the moments are false. Correlation, which makes the electrons of a narrow f band heavier, is left out, so the real plasma energies are probably lower. r²SCAN misplaces the f levels of Ce, so the transitions from or to them are unreliable.", "The remaining notes are on the crystal's structure and ground state.", "r²SCAN leaves the 4f electron of trivalent Ce at the Fermi level, which can make an insulator a metal. A partly filled 4f shell has several states in r²SCAN, and a calculation can end in one that is up to 0.1 eV per atom above the lowest.", "r²SCAN can give a metal moments that are too large, or that the real one lacks, and can choose the wrong order."], "caution": "Some of these results are doubtful; see the notes after them.", "structure": {"cell": {"a": 4.583, "b": 4.405, "c": 5.301, "beta": 104.3}, "sites": [["Li", "2m", 0.4478, 0, 0.7312], ["Ce", "1b", 0, 0.5, 0], ["Fe", "1h", 0.5, 0.5, 0.5], ["H", "2m", 0.2094, 0, 0.9547], ["H", "2n", 0.4523, 0.5, 0.7865], ["H", "4o", 0.2559, 0.2483, 0.4042]], "relaxed_in": "r²SCAN", "starting_structure": "a calculated one from the Alexandria database"}, "values": {"unscreened_plasma_energy_of_free_electrons_eV": null, "polarisation_of_plasmon_and_onset": "none, as they are those of the mean ε", "lowest_plasmon_eV": null, "interband_onset_eV": null, "reflectance_percent": {"450 nm": 21, "550 nm": 18, "633 nm": 20, "650 nm": 20}, "permittivity_at_633_nm": {"ε1": 6.2, "ε2": 2.1}, "interband_ε2": {"0.5 eV": 2.5, "0.75 eV": 0.65, "1 eV": 0.5, "1.25 eV": 0.63, "1.5 eV": 0.53, "2 eV": 2.0, "3 eV": 2.3, "5 eV": 5.1}, "colour_CIELAB": {"L*": 50, "a*": 3, "b*": -5, "C*": 5}, "sunlight_absorbed_by_an_opaque_piece_percent": 82, "daylight_through_a_10_nm_film_percent": 81, "width_of_hyperbolic_range_eV": 0.0, "absorption_of_a_small_sphere_in_water_um2_per_um3": {"400 to 700 nm": 4.0, "700 to 1350 nm": 1.0}, "mean_interband_ε2_from_800_to_2500_nm": 0.81}, "ground_state": {"method": "r²SCAN", "program": "dft", "energy_above_hull_meV_per_atom": 56, "magnetic_order": "ferrimagnetic", "kind_of_order_is_decided_in_this_method": false}, "notes_on_the_results": {"notes": ["In this method it is a semimetal, whose few free carriers depend on how the Fermi level is smeared. Their plasma energy comes out about 0.4 eV (0.6 at 21° from a, 0.5 at 35° from c and 0.2 along b), which is too rough to count as a value, and the plasmon gets none either.", "Up to 8 eV, the mean ε₂ of the transitions between bands has local peaks of 2.1 at 2.0 eV, 6.5 at 4.4 eV and 5.0 at 6.8 eV. It is already over 1 at 0.3 eV, the lowest energy that is looked at, so no onset is given. But it falls under 1 higher up. Counting only energies below 5 eV, it stays there longest from 0.72 eV, and that stretch ends at 1.77 eV.", "At 633 nm, depending on the polarisation, the reflectance runs from 16 to 25%, a contrast of 9 points.", "Between 0.5 and 5 eV, a small sphere of it in water absorbs with its most prominent peak at 2.04 eV, where its cross-section for each volume is 4.3 μm² per μm³ and ε is 5.5 + 3.8i for the polarisation that absorbs most. By 5 eV that cross-section has risen further, to 38. The sphere's plasmon needs ε₁ near −3.5 and a small ε₂.", "From 0.3 eV, the lowest energy that is looked at, to 0.53 eV, ε₁ is negative for one polarisation and positive for another, and that is the widest of several such stretches. But to count as hyperbolic it has to be larger in size than ε₂ in both, and no such range is 0.05 eV wide. Within that stretch it comes nearest at 0.36 eV, where ε is −4.6 + 8.5i at 35° from a and 4.6 + 1.2i along b.", "The remaining notes are on the crystal's structure and ground state.", "The ground state's bands, in r²SCAN, touch or overlap only slightly, and that functional can close a real gap."]}, "run_times": {"this_property": ["r²SCAN single point with independent-particle optics (12 atoms, 880 k-points, 55 empty bands, k·p interpolation between the k-points, spin-polarised): 13 min on 16 vCPUs (Intel Xeon)."]}}